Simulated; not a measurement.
{"formula": "SrIn6Sn2", "space_group": "P-3m1", "property": "optical response and colour of a metal", "method": {"name": "r²SCAN", "program": "dft", "known_error": "In our tests on 21 metals, its reflectance near 633 nm missed the measured one by 4 percentage points in the median, but by 19 to 28 in copper, TiN and AuAl₂, and in an earlier test by 38 in VN."}, "notes": ["The spectrum is that of independent particles, without local fields or spin–orbit coupling. The free electrons' damping isn't calculated, but taken as 0.1 eV. The transitions between bands are smeared by 0.1 eV, and their lifetimes, which would smooth peaks and dips, are left out.", "A reflectance is a flat surface's at normal incidence, and the colour is that of its mirror reflection in daylight. They and ε are means over polarisations. The film is free-standing and has that mean ε, and the sunlight is AM1.5G. The sphere is far smaller than the wavelength, and a value for a range is a mean over photon energy.", "The lowest plasmon is taken as the first energy at which ε₁ rises through zero with an ε₂ under 2, or under 5 if that zero is sharp. The strongest peak of energy loss can lie far higher. Over 8 eV ε₁ often grazes zero, so the plasmon can be many eV wide, and another zero could have counted. Its energy hasn't been tested against measurement.", "The remaining notes are on the crystal's structure and ground state.", "r²SCAN puts grey tin, the reference for Sn, about 0.1 eV per atom too far below white tin, the metal (against the real difference in Mehl et al., arXiv:2010.07168). So a metal's formation energy can be about 0.1 eV too high for each Sn atom, as our fit to measured intermetallics also finds, with a wide scatter. That changes its energy above the hull only where elemental Sn is a competing phase."], "structure": {"cell": {"a": 5.389, "c": 9.906}, "sites": [["Sr", "1a", 0, 0, 0], ["In", "2c", 0, 0, 0.3486], ["In", "2d", "1/3", "2/3", 0.1918], ["In", "2d", "1/3", "2/3", 0.5115], ["Sn", "2d", "1/3", "2/3", 0.813]], "relaxed_in": "r²SCAN", "starting_structure": "a calculated one from the Alexandria database"}, "values": {"unscreened_plasma_energy_of_free_electrons_eV": 5.66, "least_unscreened_plasma_energy_over_polarisations_eV": 3.06, "polarisation_of_plasmon_and_onset": "across c", "lowest_plasmon_eV": 11.59, "interband_onset_eV": null, "reflectance_percent": {"450 nm": 81, "550 nm": 83, "633 nm": 82, "650 nm": 82}, "permittivity_at_633_nm": {"ε1": -32, "ε2": 28}, "interband_ε2": {"0.5 eV": 147, "0.75 eV": 95, "1 eV": 72, "1.25 eV": 61, "1.5 eV": 52, "2 eV": 26, "3 eV": 7.9, "5 eV": 2.4}, "plasmonic_quality_−ε1/ε2_at_633_nm": 1.1, "colour_CIELAB": {"L*": 93, "a*": -1, "b*": 1, "C*": 1}, "sunlight_absorbed_by_an_opaque_piece_percent": 19, "daylight_through_a_10_nm_film_percent": 14, "width_of_hyperbolic_range_eV": 0.0, "absorption_of_a_small_sphere_in_water_um2_per_um3": {"400 to 700 nm": 7.0, "700 to 1350 nm": 1.8}, "mean_interband_ε2_from_800_to_2500_nm": 80}, "ground_state": {"method": "r²SCAN", "program": "dft", "energy_above_hull_meV_per_atom": 58, "magnetic_order": "none"}, "notes_on_the_results": {"notes": ["The free electrons' plasma energy is 5.66 eV (6.6 across c and 3.1 along c). The plasmon is given for light polarised across c, where the crystal conducts best. With the transitions between bands, the lowest plasmon lies at 11.59 eV, where that polarisation's ε₁ rises through zero and ε₂, with the free electrons' part, is 0.15.", "For light polarised across c, the ε₂ of the transitions between bands is already over 1 at 0.3 eV, the lowest energy that is looked at, so no onset is given. A clear window, in which it stays under 1 just above the plasmon, is looked for only where the plasmon lies under 5 eV.", "At 633 nm, depending on the polarisation, it reflects 85% across c and 77% along c, a contrast of 8 points.", "The absorption of a small sphere of it in water has no strong, clear peak between 0.5 and 5 eV, but rises to 113 μm² per μm³ by 5 eV. The sphere's plasmon needs ε₁ near −3.5 and a small ε₂.", "From 0.3 eV, the lowest energy that is looked at, to 0.98 eV, ε₁ is negative for one polarisation and positive for another. But to count as hyperbolic it has to be larger in size than ε₂ in both, and no such range is 0.05 eV wide. Within that stretch it comes nearest at 0.39 eV, where ε is −218 + 270i across c and 63 + 126i along c."]}, "run_times": {"this_property": ["r²SCAN single point with independent-particle optics (9 atoms, 288 k-points, 74 empty bands, k·p interpolation between the k-points): 25 min on 4 vCPUs (AMD EPYC)."]}}